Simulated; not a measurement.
{"formula": "Pb6BiSb2I3", "space_group": "C2/m", "property": "Mössbauer parameters", "of": {"nucleus": "121Sb"}, "method": {"name": "r²SCAN+rVV10", "program": "dft", "known_error": "In our tests its isomer shifts missed 16 measured ones by 0.5 mm/s on average, and its quadrupole couplings missed 83 measured ones of various elements, three of them Sb's, by 10% in the median."}, "notes": ["The parameters are for atoms at rest. Velocities are for the γ ray of 37.13 keV. The coupling is eQVzz, for the ground level's tabulated quadrupole moment Q of −543 mb (Stone, IAEA, INDC(NDS)-0833, 2021).", "The isomer shift is against InSb, from the density at the nucleus by a straight line that is fitted to the measured shifts of 16 sites. In our tests that line put InSb itself at +0.47 mm/s, and not at zero. How well it ranks similar crystals hasn't been tested.", "Spin–orbit coupling is left out, which can move the gradients at and beside Pb, Bi, Sb and I. In our tests it moved some heavy elements' by next to nothing, and Bi's in Bi₂Se₃ by over half."], "caution": "The crystal's structure or ground state is in some doubt; see the notes after the results.", "structure": {"cell": {"a": 8.015, "b": 13.886, "c": 8.202, "beta": 109.02}, "sites": [["Pb", "4i", 0.2678, 0, 0.7869], ["Pb", "8j", 0.2407, 0.1694, 0.2135], ["Bi", "2a", 0, 0, 0], ["Sb", "4g", 0, 0.3332, 0], ["I", "2d", 0, 0.5, 0.5], ["I", "4h", 0, 0.1654, 0.5]], "relaxed_in": "r²SCAN+rVV10", "starting_structure": "a calculated one from the Alexandria database"}, "values": {"sites": {"Sb": {"isomer_shift_mm_per_s": 0.14, "quadrupole_coupling_mm_per_s": 2.05, "Vzz_1e21_V_per_m2": -4.68, "asymmetry": 0.01, "Vzz_axis": "at 58° to its shortest bond (to Pb)"}}}, "ground_state": {"method": "r²SCAN+rVV10", "program": "dft", "energy_above_hull_meV_per_atom": 5, "magnetic_order": "none"}, "notes_on_the_results": {"notes": ["By Löwdin's projections, Sb's valence shell holds 1.60 s and 3.63 p electrons, of which the p orbital along the axis of Vzz holds 1.25 electrons, and the two across it 1.19 each on average. These counts move charge from anions to cations, so they compare only between sites with like neighbours, and to about 0.03 electron. In our tests an imbalance of under 0.2 electron followed the gradient poorly. In a few test crystals an s electron was worth about −19 mm/s of shift, and a p electron +1.", "The remaining notes are on the crystal's structure and ground state.", "The ground state's bands, in r²SCAN+rVV10, touch or overlap only slightly, and that functional can close a real gap.", "Spin–orbit coupling takes the ground state's density of states at the Fermi level from 0.01 to 0.05 per eV per atom."]}, "run_times": {"this_property": ["r²SCAN+rVV10 single point with electric field gradients, 2 runs (12 atoms): 29 s (6×6×6 k-mesh) and 50 s (8×8×8 k-mesh) on 16 vCPUs (Intel Xeon).", "r²SCAN+rVV10 single point (12 atoms, 6×6×6 k-mesh): 37 s on 16 vCPUs (Intel Xeon).", "Together these used 31 vCPU-minutes."]}}